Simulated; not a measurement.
{"fragment": "SiH3SiH2", "formula": "Si2H5", "covered_by": "CO*, 4 in the cell, or 3.0 a nm²", "face": "Mo₃Si(110)", "about": "Part of a network of reactions for the thermal atomic layer deposition of Mo3Si on itself. The slab was cut from the crystal at rev-vdW-DF2's lattice (a = 4.891 Å), and is 6.7 Å thick, with its lowest 44% of atoms held and Si outermost. In rev-vdW-DF2 it had the lowest surface energy of 15 endings of 5 low-index faces that aren't polar, each in its smallest cell, at chemical potentials midway between those of the film's equilibria with its two neighbouring solids. In rev-vdW-DF2's tests of this slab with Cl, CO and an adatom, a finer k-mesh than the energies' moved an energy of adsorption by up to 0.008 eV (0.5%), a wider cell (where the site was the same) by 0.005 eV (0.3%), and more held layers by 0.05 eV (3.1%), where the percentages are of those energies' mean size.", "method": "Plane-wave PAW DFT in our DFT code. rev-vdW-DF2 made the structures and vibrations, from starts that learned potentials proposed, and r²SCAN+rVV10, optB88-vdW and RPBE are single points on those structures. optB88-vdW is close kin to rev-vdW-DF2, so their agreement shows little. RPBE has no dispersion, so it binds large fragments too weakly, to the slab and to each other. A star marks what is adsorbed. Energies are electronic, with no zero-point energy unless they say so. PET-MAD ran with D3 dispersion. The slab is Mo48Si24, with its lowest 32 atoms held, in a cell of 1.35 nm² by 22.5 Å, with a dipole correction. Its k-mesh is 2×2 shifted for structures and 3×3 shifted for energies, which are extrapolated from a Gaussian smearing of 0.2 eV. Each energy had a search for lower electronic states. rev-vdW-DF2's also tested for a magnet, and the other methods have spin only where it found one. In a bond or a structure the slab's atoms are marked (s) and the layer's (l), and z is from the slab's highest atom under the layer alone. Atoms count as bonded within 1.22 times the sum of their covalent radii plus 0.1 Å, and hollows of different stacking aren't told apart. Wavenumbers are with the slab held still, so by the reduced mass the stretch of a bond to one of its atoms is too low, by up to about half where that atom is much the lighter. The layer is held still too, so the stretch of a heavy atom's bond to one of its light atoms can be several times too low. The layer's copies are spectators, and whatever the equation names is added to them. Every structure has that same count, which stay whole on the slab but are arranged anew, and its energy is taken against the layer alone, as its own search arranged it, which needn't be the lowest way. What is added can squeeze the spectators into the rest of a small cell, which can cost more than on a wide face at this coverage. Only a metal atom that is added, bare or in a complex, may bond to spectators, and not if one of its ligands is their like. Any other bond to one counts as another species, and so as another step. Whether such a layer would form, or last at a process's temperature, isn't tested here.", "the_layer_alone_in_rev-vdW-DF2": {"copies_by_their_bonds": {"C to 1 Mo": 4}}, "known_errors": ["Against 9 binding energies of H, O and small molecules on Ru, Rh and Ir, derived from measurements, the mean absolute error was 0.33 eV (29% of the mean size) in rev-vdW-DF2, 0.49 (43%) in r²SCAN+rVV10, 0.33 (29%) in optB88-vdW and 0.29 (25%) in RPBE. In rev-vdW-DF2, all of them were too strong. RPBE's error is mostly that of NH₃ and two alkanes, which it binds too weakly or not at all. In rev-vdW-DF2, 7 differences between them of over 0.2 eV (0.61 on average) were 25% off, and 100% had the right sign. So rev-vdW-DF2 missed our pass mark (0.2 eV and 25%, with differences under 50% off and 85% right in sign). Trends between faces are barely tested. No measured case had a halogen, a precursor or a large ligand, or was on Mo or a compound.", "That check is of clean faces. Among spectators only two values were checked, water's binding among O on Ru and CO's barrier to burning among O on Rh (with 0.44 of a layer, against the measured 0.5), and the mean absolute error was 0.18 eV (20% of the mean size) in rev-vdW-DF2, 0.33 (37%) in r²SCAN+rVV10, 0.18 (21%) in optB88-vdW and 0.27 (30%) in RPBE. These are too few for a pass.", "A lower arrangement may exist. A fragment that is no step's reactant has seldom had such a start.", "Of 161 random states and tops on covered faces, a search twice as long from another seed found one lower by over 0.1 eV for 29 (18%), by 1.12 eV at most, and only a higher one for 25. It found one for 1 of the 2 that had none.", "In 14 random cases with no spin in the narrower cells, VASP's r²SCAN+rVV10 gave the saddles' heights over their two ends within 0.008 eV of this program's on average (1.0% of their mean size), and 0.04 eV at worst."], "search": "The learned potential PET-MAD relaxed 64 starts, and then 32 changes to the lowest. Some were set aside, as it bonded to a spectator (4 starts); it broke up (2 starts). Another learned potential relaxed the lowest again. DFT relaxed 4 of the proposed structures.", "reaction": "2 SiH4(g) → SiH3SiH2* + 1.5 H2(g)", "its_energy_eV": {"covered": {"rev-vdW-DF2": -1.91, "r²SCAN+rVV10": -2.05, "optB88-vdW": -1.65, "RPBE": -1.0, "range": "1.05 eV, 64% of their mean size (0.40 eV without RPBE)", "signs": "agree"}, "clean": {"rev-vdW-DF2": -1.93, "r²SCAN+rVV10": -2.07, "optB88-vdW": -1.66, "RPBE": -1.08}}, "rise_from_the_clean_face_eV": {"rev-vdW-DF2": 0.02, "r²SCAN+rVV10": 0.02, "optB88-vdW": 0.01, "RPBE": 0.08, "range": "0.07 eV, of values near zero (0.01 eV without RPBE)", "signs": "too near zero to tell"}, "in_rev-vdW-DF2": {"bonded": "Si to 2 Mo and 1 Si; H to 1 Mo (×2); Si to 2 Mo and 2 Si", "bonded_on_the_clean_face": "Si to 2 Mo and 1 Si; H to 1 Mo (×2); Si to 2 Mo and 2 Si", "bonds_to_the_slab_Å": {"Si1–Si(s)": [2.3], "Si1–Mo(s)": [2.5, 2.61], "H2–Mo(s)": [1.84], "Si4–Mo(s)": [2.6, 2.67], "Si4–Si(s)": [2.76, 2.79], "H7–Mo(s)": [1.83]}, "own_bonds_Å": {"Si1–H2": 1.68, "Si1–H3": 1.49, "Si1–Si4": 2.72, "Si4–H5": 1.52, "Si4–H6": 1.5, "Si4–H7": 1.69}, "bader_charge_e": -0.37, "bader_charges_e": {"Si1": 0.98, "H2": -0.54, "H3": -0.59, "Si4": 1.57, "H5": -0.64, "H6": -0.62, "H7": -0.53}, "work_function_eV": {"the_layer_alone": 5.27, "with_it": 5.06}, "wavenumbers_cm-1": "143 178 186 258 281 346 455 480 513 544 602 644 707 928 1208 1231 1494 1495 1985 2083 2144", "to_the_nearest_spectators_Å": ["Si4–C(l) 3.81", "H2–C(l) 4.78", "Si1–C(l) 5.52"], "structure_Å": "Si1 0.00 0.00 1.53; H2 0.01 1.68 1.42; H3 -0.24 -0.02 3.00; Si4 2.46 -1.14 1.71; H5 2.43 0.12 2.56; H6 2.54 -2.24 2.73; H7 4.12 -1.19 1.38; Mo(s) 0.95 -1.28 -0.40; Mo(s) 0.08 1.75 -0.41; Si(s) -1.64 -0.51 0.00; Mo(s) 4.03 -1.05 -0.45; Si(s) 2.47 -3.32 -0.03; Si(s) 2.49 0.97 -0.07; C(l) 4.85 -4.11 1.60; C(l) -3.89 4.42 1.60; C(l) -3.92 -3.88 1.58"}, "run_times": ["a search for a fragment's layers with the learned potential PET-MAD (112 atoms): 2,717 s on 16 vCPUs (AMD EPYC).", "anneals by molecular dynamics, and relaxations with a learned potential, and not DFT (80 atoms): 145 s on one shared H100.", "relaxations with a learned potential, and not DFT, 2 runs (80 to 87 atoms): 1 to 2 s each on one shared H100.", "rev-vdW-DF2 relaxation of a slab in our DFT code, 9 runs (80 to 87 atoms): 59 to 280 s each on 16 vCPUs (AMD EPYC, Intel Xeon).", "rev-vdW-DF2 single point on a slab in our DFT code, with a search for lower electronic states, 3 runs (80 to 87 atoms): 21 to 348 s each on 16 vCPUs (AMD EPYC).", "a search for a fragment's poses with the learned potential PET-MAD (79 atoms): 148 s on 16 vCPUs (AMD EPYC).", "a search for a fragment's poses among spectators with the learned potential PET-MAD (87 atoms): 460 s on 16 vCPUs (Intel Xeon).", "r²SCAN+rVV10 single point on a slab in our DFT code, with a search for lower electronic states, 2 runs (80 to 87 atoms): 187 to 377 s each on 16 vCPUs (AMD EPYC, Intel Xeon).", "optB88-vdW single point on a slab in our DFT code, with a search for lower electronic states, 2 runs (80 to 87 atoms): 48 to 62 s each on 16 vCPUs (AMD EPYC).", "RPBE single point on a slab in our DFT code, with a search for lower electronic states, 2 runs (80 to 87 atoms): 64 s each on 16 vCPUs (AMD EPYC, Intel Xeon).", "rev-vdW-DF2 force constants of an adsorbate by finite differences in our DFT code, 2 runs (87 atoms): 257 to 674 s each on 16 vCPUs (AMD EPYC, Intel Xeon)."]}